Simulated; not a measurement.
{"formula": "BiMg2VO6", "space_group": "Pnma", "property": "effective masses", "method": {"name": "r²SCAN without spin–orbit coupling or phonons, as the bare bands' conductivity masses, averaged over each edge's carriers at 300 K", "program": "The DFT code and BoltzTraP2 26.3.1", "known_error": "We have no test on bands as narrow as its holes', whose masses depend strongly on the functional, and whose real carriers often hop as small polarons."}, "notes": ["A carrier's mass is the harmonic mean over directions.", "The distance to the next band is the least at one k-point, among the states within 0.1 eV of the edge.", "Spin–orbit coupling on its heavy atoms can change the masses markedly.", "Coordinates of k are in the reciprocal axes of the conventional cell.", "The remaining notes are on the crystal's structure and ground state.", "With spin–orbit coupling a gap in r²SCAN is usually too narrow, so it needn't be nearer the real one than the gap without."], "caution": "The crystal's structure or ground state is in some doubt; see the notes after the results.", "values": {"electron_mass_mₑ": 2.6, "electron_masses_by_direction_mₑ": {"along b": 1.2, "along c": 4.1, "along a": 12}, "electron_density_of_states_mass_mₑ": 4.5, "effective_density_of_conduction_states_at_300_K_per_cm3": 2.4e+20, "conduction_bottom_at": "near k = (0, 0, 0.44)", "distance_to_the_next_conduction_band_eV": 0.0, "hole_mass_mₑ": 4.2, "hole_masses_by_direction_mₑ": {"along c": 2.6, "along b": 3.8, "along a": 16}, "hole_density_of_states_mass_mₑ": 9.3, "effective_density_of_valence_states_at_300_K_per_cm3": 7.1e+20, "valence_top_at": "near k = (0, 0, 0.44)", "distance_to_the_next_valence_band_eV": 0.0}, "structure": {"cell": {"a": 12.247, "b": 5.451, "c": 7.909}, "sites": [["Bi", "4c", 0.0924, 0.25, 0.0121], ["Mg", "4c", 0.4062, 0.25, 0.1871], ["Mg", "4c", 0.4157, 0.25, 0.8014], ["V", "4c", 0.1985, 0.25, 0.4802], ["O", "4c", 0.2587, 0.25, 0.2888], ["O", "4c", 0.2938, 0.25, 0.6341], ["O", "8d", 0.0069, 0.5028, 0.8298], ["O", "8d", 0.1173, 0.5087, 0.4932]], "relaxed_in": "r²SCAN", "starting_structure": "a calculated one from the Materials Project"}, "ground_state": {"method": "r²SCAN", "program": "dft", "energy_above_hull_meV_per_atom": 4, "magnetic_order": "none"}, "notes_on_the_results": {"notes": ["The remaining notes are on the crystal's structure and ground state.", "The ground state's band edges weren't searched for again with spin–orbit coupling, so its gap with that may be too wide.", "Without spin–orbit coupling, a wide gap in r²SCAN of an oxide of Bi is typically within about 10% of the measured edge of absorption."]}, "run_times": {"this_property": ["r²SCAN single point with band energies, 5 runs (40 atoms, 24 k-points): from 15 s (bands at 28 k-points) to 83 s (bands at 320 k-points) on 16 vCPUs (AMD EPYC), summing to 4.8 min.", "r²SCAN single point with band energies (40 atoms, 24 k-points, bands at 2 k-points): 26 s on 4 vCPUs (AMD EPYC).", "BoltzTraP2, band interpolation and Boltzmann transport (40 atoms, 19 bands, 410 irreducible k-points): 6 s on 4 vCPUs (AMD EPYC).", "Together these used 79 vCPU-minutes."]}}